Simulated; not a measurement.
{"material": "amorphous Si₀.₆La₀.₄O₁.₈ on monolayer MoS₂", "family": "amorphous insulators on monolayer channels", "design": {"channel": "MoS2", "host": "Si", "guest": "La", "share": 0.4, "nitrogen": 0}, "what": "one periodic stack of amorphous Si₀.₆La₀.₄O₁.₈ and monolayer MoS₂, with two interfaces", "formula": "La16Mo12H8O76S24Si24", "method": "A stack is periodic, with one perfect trigonal prismatic sheet of 12 formula units between the two faces of a film of the insulator. The film was melted and quenched alone by the learned potential PET-MAD, with every mass set to 25 u, and four hydrogens on each face, which extra anions balance (two H₂O in an oxide). Restraints kept it within 21 Å, the anions apart, and each hydrogen on an anion near its face. That potential, with D3's dispersion, laid the sheet on the film and set the stack's height. Then r²SCAN+rVV10 relaxed its atoms for up to about eight steps at Γ, and r²SCAN at one other k-point lined up the sheet and the film's middle by the potentials at their atoms. The insulator's edges are medians over 6 cells of the glass alone, which PET-MAD quenched and r²SCAN relaxed. They are from PBE0 with 1/ε∞ of exact exchange, in one snapshot of PET-MAD's zero-point and 300 K vibrations. The sheet is cut from the 2H crystal, as r²SCAN+rVV10 relaxes that. Its edges are the free sheet's in HSE06, each moved as spin–orbit coupling moves r²SCAN's. The code is our DFT code, but for the crystal, the spin–orbit shifts and the glass's ε∞, which are VASP's.", "check_against_measurements": {"summary": "This method failed its check, against 20 barriers for holes by photoemission on MoS₂ and WS₂ of one or more layers. A change of insulator was 1.31 eV off (root mean square), where 0.5 was allowed and predicting no change gives 1.28. The values were 1.0 eV off, and the worst, one each of TiO₂ and ZnO, 2.5 eV. Three changes of channel on silica were 0.95 eV off, against 0.57. Six conduction edges by internal photoemission were from 0.4 eV too low to 1.4 eV too high. These figures are from before hydrogen was tethered to the anions in the melt. The channel's gap, which the barrier for electrons subtracts, is unchecked, as are the density, the permittivity and the bonds.", "properties": {}}, "caveats": ["The barriers rest on the dipoles of the film's faces, which the potential and the assumed amount of hydrogen set, and the standard errors leave that out. The potential feels no long-range field, and nothing keeps a film unpolarised. So a stack's barriers are for the film's middle, between faces whose own can differ by 2 eV. An insulator that is grown on a sheet may meet it quite differently, and its screening of the sheet's gap isn't included.", "A stack has a gap if r²SCAN gives it over 0.3 eV at its one k-point. The others are averaged in, and the mean is unsound if they are the majority.", "By our own rule, a cell is partly crystallised if its cations' strongest Bragg peak is over half a perfect crystal's. Glassy ones have 0.15 to 0.4 of it, and some lie between.", "The hybrid's gaps of these glasses can miss those of real films by about 2 eV either way. Silica's is 9.9 eV against a measured 8.9 (Afanas'ev and Stesmans, 2000).", "The quick quench leaves defects in some films, such as molecules of water, or silicon with under four anions."], "against_photoemission": "This very pair wasn't compared. In the check's SiO₂ on monolayer MoS₂, the insulator's conduction edge over the channel's valence edge is 1.41 eV above one group's measured value. In the check's SiO₂ on multilayer MoS₂, the insulator's conduction edge over the channel's valence edge is 0.97 eV above one group's measured value. This design may miss by another amount.", "this_stack": {"electron_barrier_ev": 3.602, "hole_barrier_ev": 1.663, "r2scan_gap_at_one_k_point_ev": 1.844}, "mean_of_all_stacks": {"electron_barrier_ev": 3.335, "hole_barrier_ev": 1.93, "percent_with_a_gap": 100.0}, "partly_crystallised": false, "strongest_bragg_peak_of_the_cations": 0.185, "closest_pair_across_without_hydrogen": {"atoms": "S–O", "angstrom": 3.12}, "hydrogens_on_no_anion": 0, "oxygens_with_two_or_more_hydrogens": 1, "silicons_with_under_four_anions": 0, "quench_ps": 14.7, "structure_from_learned_potential": {"lattice_angstrom": [[11.0, 0.0, 0.0], [-5.5, 9.526, 0.0], [0.0, 0.0, 26.427]], "sites_fractional": [["Mo", 0.1553, 0.6583, 0.0508], ["S", 0.8231, 0.3267, 0.9917], ["S", 0.8213, 0.3258, 0.1094], ["Mo", 0.3199, 0.9916, 0.0493], ["S", 0.9893, 0.6592, 0.9926], ["S", 0.9883, 0.659, 0.1095], ["Mo", 0.1541, 0.1593, 0.0503], ["S", 0.8211, 0.828, 0.9928], ["S", 0.8217, 0.8262, 0.1101], ["Mo", 0.3206, 0.4925, 0.0505], ["S", 0.9873, 0.159, 0.9922], ["S", 0.9897, 0.1607, 0.1098], ["Mo", 0.4879, 0.8258, 0.0508], ["S", 0.1548, 0.4924, 0.9919], ["S", 0.155, 0.4928, 0.1097], ["Mo", 0.4872, 0.3262, 0.0493], ["S", 0.1526, 0.9922, 0.9913], ["S", 0.1556, 0.9936, 0.109], ["Mo", 0.655, 0.6601, 0.0509], ["S", 0.3198, 0.3262, 0.9913], ["S", 0.3215, 0.3259, 0.1088], ["Mo", 0.8223, 0.9936, 0.0516], ["S", 0.4884, 0.6596, 0.992], ["S", 0.4872, 0.6587, 0.1096], ["Mo", 0.6554, 0.1598, 0.05], ["S", 0.3213, 0.8243, 0.9916], ["S", 0.3207, 0.827, 0.1091], ["Mo", 0.8219, 0.4922, 0.0507], ["S", 0.4883, 0.1592, 0.9905], ["S", 0.4861, 0.1589, 0.1069], ["Mo", 0.9879, 0.8262, 0.0509], ["S", 0.6561, 0.4945, 0.9917], ["S", 0.6539, 0.4915, 0.109], ["Mo", 0.9889, 0.3263, 0.0509], ["S", 0.6558, 0.9922, 0.9925], ["S", 0.6546, 0.9941, 0.1097], ["O", 0.3022, 0.3028, 0.7341], ["Si", 0.9505, 0.7809, 0.8421], ["La", 0.5822, 0.8235, 0.4148], ["O", 0.5647, 0.9435, 0.6458], ["O", 0.8271, 0.9209, 0.7158], ["O", 0.3337, 0.8349, 0.7062], ["O", 0.1151, 0.8362, 0.8468], ["O", 0.3836, 0.6791, 0.6414], ["O", 0.7726, 0.4531, 0.734], ["O", 0.2379, 0.5195, 0.7186], ["Si", 0.8621, 0.7647, 0.3877], ["O", 0.2669, 0.1584, 0.6505], ["Si", 0.3522, 0.9432, 0.4352], ["O", 0.4933, 0.8284, 0.2198], ["O", 0.4953, 0.077, 0.4538], ["Si", 0.4578, 0.8189, 0.6809], ["Si", 0.1407, 0.9429, 0.3697], ["O", 0.9768, 0.3932, 0.2395], ["O", 0.8249, 0.7612, 0.5495], ["Si", 0.2264, 0.2647, 0.6787], ["La", 0.5245, 0.3062, 0.7396], ["Si", 0.9565, 0.93, 0.553], ["O", 0.0933, 0.053, 0.351], ["O", 0.7055, 0.9533, 0.5656], ["Si", 0.8909, 0.1183, 0.4766], ["O", 0.8123, 0.5477, 0.5034], ["O", 0.1041, 0.4911, 0.6383], ["Si", 0.9915, 0.6895, 0.3086], ["O", 0.2978, 0.4069, 0.6408], ["Si", 0.739, 0.0949, 0.3223], ["La", 0.1476, 0.8989, 0.6664], ["La", 0.2854, 0.8464, 0.7932], ["O", 0.6265, 0.9326, 0.3326], ["O", 0.2416, 0.8546, 0.4792], ["O", 0.5634, 0.4068, 0.4532], ["O", 0.1347, 0.8412, 0.3232], ["Si", 0.7604, 0.5913, 0.5562], ["Si", 0.8367, 0.62, 0.7411], ["O", 0.7163, 0.1563, 0.2688], ["Si", 0.2021, 0.8761, 0.5374], ["O", 0.859, 0.6925, 0.3338], ["O", 0.3242, 0.294, 0.5028], ["Si", 0.7107, 0.3462, 0.6151], ["La", 0.9643, 0.3781, 0.399], ["O", 0.8989, 0.1161, 0.3233], ["La", 0.0177, 0.4858, 0.5609], ["O", 0.109, 0.5875, 0.7888], ["La", 0.2764, 0.475, 0.798], ["La", 0.5754, 0.0404, 0.5343], ["O", 0.2222, 0.6323, 0.2545], ["O", 0.9762, 0.1476, 0.4199], ["O", 0.4443, 0.783, 0.494], ["O", 0.3797, 0.848, 0.3962], ["O", 0.775, 0.1605, 0.7237], ["O", 0.8834, 0.6534, 0.8], ["La", 0.9669, 0.394, 0.7251], ["La", 0.5535, 0.2411, 0.3792], ["O", 0.629, 0.2658, 0.5627], ["O", 0.0559, 0.2881, 0.7928], ["Si", 0.6955, 0.1306, 0.7783], ["La", 0.4061, 0.2572, 0.5781], ["O", 0.6853, 0.7402, 0.642], ["Si", 0.5828, 0.1899, 0.2705], ["O", 0.5505, 0.7716, 0.7205], ["Si", 0.7319, 0.5153, 0.4498], ["O", 0.9294, 0.2767, 0.4917], ["O", 0.4579, 0.5711, 0.4788], ["La", 0.3821, 0.8143, 0.3053], ["Si", 0.6964, 0.7706, 0.7003], ["Si", 0.4155, 0.4091, 0.4628], ["O", 0.019, 0.5606, 0.3264], ["O", 0.8531, 0.7086, 0.8928], ["O", 0.9572, 0.7091, 0.701], ["O", 0.1799, 0.9799, 0.744], ["O", 0.8056, 0.2769, 0.8105], ["O", 0.827, 0.3024, 0.6277], ["O", 0.497, 0.4584, 0.8119], ["O", 0.5414, 0.1874, 0.2117], ["O", 0.2875, 0.0235, 0.3985], ["Si", 0.2933, 0.4967, 0.3829], ["Si", 0.956, 0.0603, 0.3682], ["O", 0.9769, 0.9771, 0.6106], ["O", 0.3422, 0.999, 0.5656], ["O", 0.542, 0.1207, 0.7752], ["O", 0.2465, 0.5488, 0.5376], ["O", 0.4638, 0.0643, 0.3057], ["O", 0.6243, 0.3312, 0.3012], ["La", 0.0283, 0.073, 0.7679], ["O", 0.0959, 0.9361, 0.5303], ["O", 0.4093, 0.7178, 0.8215], ["O", 0.9433, 0.0354, 0.5124], ["O", 0.7431, 0.1967, 0.3679], ["O", 0.7894, 0.4463, 0.4112], ["Si", 0.2549, 0.5254, 0.6585], ["O", 0.9891, 0.6526, 0.2494], ["O", 0.4184, 0.6364, 0.3579], ["O", 0.8144, 0.5197, 0.5986], ["Si", 0.0586, 0.5476, 0.2623], ["O", 0.727, 0.0201, 0.4629], ["O", 0.6902, 0.9978, 0.8062], ["O", 0.1227, 0.7313, 0.5684], ["O", 0.1502, 0.4049, 0.3538], ["La", 0.5596, 0.7205, 0.5731], ["O", 0.0207, 0.833, 0.4092], ["O", 0.7439, 0.6614, 0.4269], ["O", 0.0602, 0.2083, 0.6857], ["O", 0.9002, 0.8914, 0.8256], ["O", 0.8326, 0.8945, 0.3805], ["O", 0.5836, 0.3226, 0.652], ["O", 0.3523, 0.3944, 0.4056], ["O", 0.5937, 0.5198, 0.5599], ["O", 0.6998, 0.6504, 0.7364], ["La", 0.6338, 0.7795, 0.8147], ["La", 0.8219, 0.0638, 0.6435], ["Si", 0.3327, 0.6155, 0.4877], ["O", 0.2391, 0.5513, 0.4355], ["H", 0.8812, 0.3218, 0.2478], ["H", 0.4231, 0.7577, 0.1978], ["H", 0.5057, 0.2478, 0.2022], ["H", 0.5643, 0.898, 0.1978], ["H", 0.0393, 0.5827, 0.8123], ["H", 0.538, 0.4503, 0.843], ["H", 0.8845, 0.6647, 0.917], ["H", 0.8889, 0.2718, 0.8203]]}, "structure_after_r2scan": {"lattice_angstrom": [[11.0, 0.0, 0.0], [-5.5, 9.526, 0.0], [0.0, 0.0, 26.427]], "sites_fractional": [["Mo", 0.144, 0.6448, 0.0326], ["S", 0.81, 0.3124, 0.9735], ["S", 0.8095, 0.3108, 0.092], ["Mo", 0.3092, 0.978, 0.0318], ["S", 0.9771, 0.644, 0.9746], ["S", 0.9773, 0.6454, 0.0919], ["Mo", 0.1428, 0.1447, 0.0322], ["S", 0.8092, 0.8123, 0.9739], ["S", 0.8102, 0.8119, 0.092], ["Mo", 0.3099, 0.4784, 0.0323], ["S", 0.9759, 0.1449, 0.9733], ["S", 0.977, 0.1454, 0.0917], ["Mo", 0.4765, 0.8119, 0.0323], ["S", 0.143, 0.478, 0.9732], ["S", 0.1435, 0.4782, 0.0917], ["Mo", 0.4761, 0.3114, 0.0324], ["S", 0.142, 0.978, 0.9729], ["S", 0.1435, 0.9786, 0.0913], ["Mo", 0.6434, 0.6451, 0.0329], ["S", 0.3097, 0.3116, 0.9731], ["S", 0.3095, 0.3115, 0.0913], ["Mo", 0.8099, 0.9786, 0.0329], ["S", 0.4775, 0.6453, 0.9733], ["S", 0.476, 0.6453, 0.0916], ["Mo", 0.6431, 0.1453, 0.0324], ["S", 0.3099, 0.8112, 0.9728], ["S", 0.3101, 0.8123, 0.0914], ["Mo", 0.8095, 0.4777, 0.0333], ["S", 0.4765, 0.1451, 0.9729], ["S", 0.4752, 0.1441, 0.0909], ["Mo", 0.9764, 0.8119, 0.0325], ["S", 0.6432, 0.4782, 0.974], ["S", 0.6422, 0.4774, 0.0921], ["Mo", 0.9764, 0.3117, 0.0326], ["S", 0.6437, 0.9786, 0.9733], ["S", 0.6427, 0.9787, 0.0917], ["O", 0.3129, 0.282, 0.7463], ["Si", 0.9457, 0.7685, 0.8469], ["La", 0.5744, 0.8245, 0.4189], ["O", 0.554, 0.9181, 0.6618], ["O", 0.8222, 0.9041, 0.7411], ["O", 0.3431, 0.8034, 0.7277], ["O", 0.0976, 0.7992, 0.8644], ["O", 0.3806, 0.6547, 0.655], ["O", 0.8255, 0.4703, 0.7424], ["O", 0.2448, 0.4969, 0.7328], ["Si", 0.8566, 0.7722, 0.3887], ["O", 0.2647, 0.1348, 0.6612], ["Si", 0.3491, 0.9512, 0.437], ["O", 0.481, 0.8514, 0.2199], ["O", 0.5009, 0.084, 0.4495], ["Si", 0.461, 0.7884, 0.6974], ["Si", 0.1364, 0.9484, 0.371], ["O", 0.9709, 0.3965, 0.242], ["O", 0.8633, 0.7932, 0.5588], ["Si", 0.2285, 0.2404, 0.6925], ["La", 0.5647, 0.3605, 0.7424], ["Si", 0.9801, 0.9631, 0.5578], ["O", 0.0892, 0.0576, 0.3506], ["O", 0.6973, 0.9836, 0.5725], ["Si", 0.8968, 0.1193, 0.4763], ["O", 0.806, 0.5732, 0.5063], ["O", 0.1032, 0.4627, 0.6515], ["Si", 0.9858, 0.6947, 0.31], ["O", 0.2979, 0.3818, 0.6538], ["Si", 0.7332, 0.1011, 0.3245], ["La", 0.2117, 0.8976, 0.6808], ["La", 0.2897, 0.8268, 0.8139], ["O", 0.6192, 0.9407, 0.3373], ["O", 0.2428, 0.8787, 0.4839], ["O", 0.5586, 0.4131, 0.4551], ["O", 0.1304, 0.8451, 0.3248], ["Si", 0.77, 0.6232, 0.5612], ["Si", 0.879, 0.6348, 0.7344], ["O", 0.7064, 0.1552, 0.2698], ["Si", 0.2288, 0.9021, 0.545], ["O", 0.8537, 0.6992, 0.3348], ["O", 0.3241, 0.3004, 0.5082], ["Si", 0.7083, 0.3643, 0.611], ["La", 0.9596, 0.3858, 0.4048], ["O", 0.8921, 0.1198, 0.3229], ["La", 0.0356, 0.5085, 0.5767], ["O", 0.1182, 0.5697, 0.8073], ["La", 0.2957, 0.4641, 0.8143], ["La", 0.6188, 0.1015, 0.5291], ["O", 0.2165, 0.6357, 0.2576], ["O", 0.9769, 0.157, 0.4188], ["O", 0.4421, 0.7887, 0.4977], ["O", 0.3624, 0.8431, 0.4], ["O", 0.7735, 0.1613, 0.7341], ["O", 0.9208, 0.7193, 0.7875], ["La", 0.9863, 0.3768, 0.7461], ["La", 0.5496, 0.2527, 0.3782], ["O", 0.617, 0.3039, 0.5588], ["O", 0.074, 0.2676, 0.81], ["Si", 0.6873, 0.141, 0.7869], ["La", 0.3885, 0.2517, 0.5849], ["O", 0.7202, 0.8032, 0.6488], ["Si", 0.5706, 0.1845, 0.2696], ["O", 0.5567, 0.7364, 0.731], ["Si", 0.7259, 0.5267, 0.4533], ["O", 0.9186, 0.2705, 0.4937], ["O", 0.4567, 0.5762, 0.4816], ["La", 0.3743, 0.8148, 0.3099], ["Si", 0.7151, 0.7713, 0.7074], ["Si", 0.411, 0.4132, 0.4669], ["O", 0.0114, 0.565, 0.3285], ["O", 0.8103, 0.6385, 0.8778], ["O", 0.9974, 0.7104, 0.6924], ["O", 0.2002, 0.9548, 0.7597], ["O", 0.8156, 0.2606, 0.8249], ["O", 0.8112, 0.2989, 0.6145], ["O", 0.544, 0.5148, 0.8153], ["O", 0.5297, 0.1729, 0.2097], ["O", 0.2839, 0.0305, 0.3995], ["Si", 0.287, 0.5006, 0.3888], ["Si", 0.9523, 0.0667, 0.3676], ["O", 0.9796, 0.042, 0.6074], ["O", 0.3813, 0.0219, 0.5666], ["O", 0.5679, 0.1843, 0.7822], ["O", 0.2515, 0.555, 0.5445], ["O", 0.4535, 0.0639, 0.3065], ["O", 0.6108, 0.3287, 0.2982], ["La", 0.0519, 0.0553, 0.7818], ["O", 0.1349, 0.9793, 0.5497], ["O", 0.4135, 0.7014, 0.8365], ["O", 0.9565, 0.0331, 0.5064], ["O", 0.7418, 0.2096, 0.3682], ["O", 0.7865, 0.4564, 0.4161], ["Si", 0.255, 0.499, 0.6725], ["O", 0.984, 0.656, 0.251], ["O", 0.413, 0.6383, 0.3628], ["O", 0.8196, 0.5381, 0.6003], ["Si", 0.0526, 0.5509, 0.2652], ["O", 0.7322, 0.0171, 0.4641], ["O", 0.6218, 0.9865, 0.8118], ["O", 0.1563, 0.7579, 0.5768], ["O", 0.1439, 0.4151, 0.3587], ["La", 0.5556, 0.7544, 0.5838], ["O", 0.0152, 0.8388, 0.4104], ["O", 0.7347, 0.6687, 0.4267], ["O", 0.0642, 0.1868, 0.7032], ["O", 0.9103, 0.8958, 0.8484], ["O", 0.8288, 0.9025, 0.3808], ["O", 0.5916, 0.3358, 0.6533], ["O", 0.3415, 0.3938, 0.4104], ["O", 0.6076, 0.5709, 0.5686], ["O", 0.7283, 0.6318, 0.719], ["La", 0.6464, 0.7993, 0.8236], ["La", 0.8144, 0.0699, 0.6527], ["Si", 0.3337, 0.6207, 0.4935], ["O", 0.2349, 0.5538, 0.442], ["H", 0.8759, 0.324, 0.2504], ["H", 0.4098, 0.7828, 0.1978], ["H", 0.4905, 0.2302, 0.1997], ["H", 0.5457, 0.9298, 0.1994], ["H", 0.0488, 0.5587, 0.832], ["H", 0.609, 0.5189, 0.841], ["H", 0.8383, 0.5935, 0.9027], ["H", 0.8857, 0.2366, 0.836]]}, "definitions": "The barrier for holes is the channel's valence edge less the insulator's, and that for electrons is the insulator's conduction edge less the channel's. By our own rule, the glass's valence edge passes over one filled level for every 20 anions, which in oxides usually puts it 0.2 to 0.7 eV under the highest, and with nitrogen can put it further. Its conduction edge passes over up to as many empty levels that are spread over fewer than ten atoms.", "run_times": ["r²SCAN and HSE06 on the channel in our DFT code, 2 runs (3 to 12 atoms): 8 to 30 s each on 16 vCPUs (AMD EPYC, Intel Xeon).", "melt, quench and vibrations of the glass with PET-MAD, 6 runs (112 atoms): 1,949 to 2,708 s each on 4 vCPUs (AMD EPYC).", "r²SCAN relaxation of the glass in our DFT code, 6 runs (112 atoms): 209 to 543 s each on 16 vCPUs (AMD EPYC).", "levels of the glass in our DFT code, once with HSE06 and twice with dielectric-dependent PBE0, 6 runs (112 atoms): 307 to 638 s each on 16 vCPUs (AMD EPYC).", "melt and quench of the film with PET-MAD, 16 runs (124 atoms): 899 to 2,274 s each on 4 vCPUs (AMD EPYC, Intel Xeon).", "relaxation of the sheet on the film with PET-MAD and D3, 16 runs (160 atoms): 466 to 1,308 s each on 4 vCPUs (AMD EPYC).", "r²SCAN+rVV10 relaxation of the stack in our DFT code, 16 runs (160 atoms): 60 to 204 s each on 16 vCPUs (AMD EPYC, Intel Xeon)."]}